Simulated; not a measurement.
{"material": "amorphous SiO₂/largely crystalline HfO₂ with an oxide layer of 50% Ag and 50% Ge", "family": "dipole layers between amorphous silica and largely crystalline hafnia", "design": {"dopant": "Ag", "codopant": "Ge", "share": 50}, "added_cations_1e14_per_cm2": {"Ag": 3.63, "Ge": 3.63}, "method": "Learned potentials made this structure. NEP89 quenched the two films, and PET-MAD relaxed them, and then, with every mass set to 25 u, melted the middle of the stack at 5000 K, held it at 3200 K for 4.5 ps, cooled it to 1400 K in 9 ps and then to 100 K, and relaxed it. r²SCAN at 500 eV (PAW, Γ point, dipole correction) then relaxed it for up to 12 steps, towards 0.12 eV/Å. Atoms tagged 0 stayed where the potentials put them, and those tagged 2 moved as one body. The undoped stacks' and crystalline oxides' values were calculated beforehand in the DFT code, with the same PAW files. A threshold shift is the vacuum step of a blank, which is the same stack with a layer of HfO₂, less this stack's.", "check_against_measurements": "This method missed its check: for six elements, differences between mean shifts were 0.32 V off, where 0.25 was allowed and predicting no change gives 0.44. That supports a large change's direction, and not its size. The other quantities are unchecked. No measured shift was compared for Ag. No measured shift was compared for Ge.", "limits": "There is no silicon channel, gate metal or fixed charge, and the layer was put at the interface by hand. The potentials have no explicit long-range electrostatics. PET-MAD's energies favour large dipoles more than r²SCAN's do, so it probably exaggerates differences between layers. The slab's free faces can set its gap. The melt's height is fixed by an assumed volume for each oxide, which the added thickness mostly repeats.", "note": "This is one small glass. Its step scatters from glass to glass by 0.6 to 1.2 V, depending on the layer, so only the mean of many is a prediction. A state's shares are as the DFT code divides it among the atoms, and another division would give other shares.", "zero_of_the_shifts": "The blank only adds HfO₂ to HfO₂, which should shift nothing, yet its vacuum step lies 0.26 ± 0.05 V from that of the stack with no layer, for an unknown cause. So the zero of these shifts is unsure by about that much, and those from the blank were mostly more negative than the measured ones.", "threshold_shift_of_all_cells_V": {"mean": -0.768, "standard_error": 0.079, "cells": 123, "mean_from_the_stack_with_no_layer": -0.512}, "r2SCAN": {"vacuum_step_hafnia_less_silica_eV": 0.197, "slab_gap_eV": 2.271, "highest_filled_state_shares": {"Si": 0.01, "O": 0.36, "Hf": 0.02, "Ag": 0.61, "Ge": 0.0}, "lowest_empty_state_shares": {"Si": 0.08, "O": 0.49, "Hf": 0.0, "Ag": 0.41, "Ge": 0.01}, "threshold_shift_V": -1.706, "largest_force_left_eV_per_angstrom": 0.115, "dopants": {"Ag": {"effective_coordination_number": 3.6, "oxygen_bond_angstrom": 2.354, "share_of_its_oxygens_on_Si": 0.8, "share_of_its_oxygens_on_Hf": 0.2}, "Ge": {"effective_coordination_number": 4.61, "oxygen_bond_angstrom": 1.812, "share_of_its_oxygens_on_Si": 0.56, "share_of_its_oxygens_on_Hf": 0.44}}, "Si_O_Si_bridges": 42, "oxygens_on_one_Si": 12, "O_O_bonds": 0}, "structure_from_the_learned_potentials": {"cell_angstrom": [10.5, 10.5, 29.0], "elements": "Si O O O O O O Si O Si O O Si O Si Si O O O O O O O Si O Si Si Si O Si O O Si O Si O O O Si Si O O O O O O Si Si O O O O O O Si Si O O O O O Si Si O O O O Si O Si O Si O Hf Hf O Hf Hf Hf O O Hf Hf O O Hf Hf O Hf O O O O O O O Hf O Hf Hf O O O Hf O O O O O O Hf O O Hf O O O Hf O O O Hf O O O Hf O Hf O O O O O O O Hf Hf O Hf Hf O O O O Ag Ge Ag O O O Ag O O O Ge O O Ge Ag O Ge O", "tags": "000101010101000101100110101010011100000101101001111000110010110010111110122221212221221211212122211112212211221111111222222112211121212112212111111111111111111111", "positions_angstrom": [[4.192, 7.309, 6.356], [10.113, 2.678, 7.032], [5.676, 0.878, 5.234], [3.228, 3.114, 14.524], [7.445, 2.252, 6.739], [5.774, 4.561, 11.653], [2.158, 2.069, 6.51], [4.905, 8.937, 11.883], [2.629, 6.923, 6.128], [2.465, 9.856, 13.283], [1.363, 6.406, 8.456], [3.284, 5.13, 11.983], [7.486, 5.762, 8.69], [6.693, 7.176, 8.577], [5.198, 10.013, 6.053], [8.58, 0.272, 9.855], [8.448, 8.192, 6.489], [7.679, 4.952, 10.089], [10.172, 6.061, 12.977], [10.499, 6.681, 6.089], [5.989, 3.708, 5.366], [3.932, 3.309, 10.126], [9.991, 6.927, 10.378], [3.377, 1.341, 7.306], [9.631, 8.519, 12.401], [1.363, 6.176, 6.829], [10.067, 10.044, 12.247], [5.959, 2.256, 6.116], [6.223, 9.717, 12.638], [1.162, 3.162, 7.192], [6.44, 9.789, 7.074], [5.755, 3.644, 18.268], [0.957, 6.256, 10.088], [9.919, 0.006, 10.688], [8.837, 1.728, 7.337], [5.156, 6.067, 5.996], [8.263, 9.516, 8.892], [6.666, 4.734, 7.736], [5.213, 7.354, 9.194], [0.617, 3.437, 11.628], [4.788, 8.552, 5.45], [7.088, 1.939, 13.16], [4.69, 5.921, 9.783], [4.737, 2.256, 7.216], [7.334, 0.642, 10.843], [1.644, 3.34, 8.748], [6.424, 5.077, 6.142], [7.289, 0.486, 12.482], [8.79, 0.184, 13.06], [1.184, 3.775, 13.062], [9.653, 2.762, 11.954], [8.926, 6.031, 8.007], [8.643, 1.626, 8.944], [3.774, 10.405, 6.722], [2.145, 4.266, 14.208], [7.27, 5.19, 11.688], [4.245, 7.67, 7.953], [7.83, 5.786, 5.641], [5.218, 8.559, 10.31], [1.404, 4.589, 6.505], [2.015, 7.074, 11.041], [9.458, 6.984, 11.927], [8.938, 6.659, 6.496], [8.978, 0.225, 6.724], [1.011, 10.453, 12.792], [2.813, 1.052, 8.803], [0.707, 4.71, 10.618], [2.543, 2.433, 9.732], [1.611, 2.255, 11.022], [4.361, 4.759, 10.885], [7.762, 6.752, 11.87], [8.029, 9.513, 7.282], [7.849, 9.407, 20.009], [9.498, 1.454, 23.339], [4.25, 9.287, 22.238], [0.751, 7.848, 23.763], [5.999, 1.452, 23.34], [10.405, 3.228, 16.689], [9.498, 6.703, 23.338], [4.224, 9.531, 20.108], [2.5, 8.171, 21.946], [7.748, 9.29, 22.242], [2.499, 6.7, 23.336], [3.243, 4.514, 17.738], [0.746, 5.408, 23.705], [0.749, 4.037, 22.237], [9.48, 5.261, 19.242], [7.744, 5.41, 23.712], [2.686, 0.468, 19.641], [0.74, 9.941, 19.984], [7.75, 2.602, 23.766], [1.23, 1.813, 16.205], [5.999, 2.923, 21.95], [2.53, 9.584, 18.125], [7.75, 7.852, 23.766], [4.248, 7.849, 23.764], [7.748, 4.04, 22.24], [9.776, 7.22, 18.931], [7.92, 8.154, 18.157], [6.116, 0.132, 19.502], [4.485, 6.583, 19.555], [2.499, 2.92, 21.945], [4.247, 2.599, 23.764], [4.051, 8.132, 18.436], [7.744, 0.161, 23.714], [9.487, 0.201, 21.755], [9.49, 9.582, 17.96], [0.649, 4.958, 17.855], [0.751, 2.599, 23.763], [2.494, 0.196, 21.753], [2.406, 5.095, 19.537], [7.366, 6.397, 18.926], [4.122, 4.098, 20.158], [2.091, 6.029, 16.6], [2.968, 0.24, 14.551], [0.849, 7.577, 16.448], [0.636, 4.409, 20.205], [0.75, 9.287, 22.238], [9.498, 8.175, 21.95], [5.994, 0.2, 21.754], [0.746, 0.158, 23.707], [4.249, 4.038, 22.237], [2.496, 5.446, 21.753], [9.638, 1.917, 18.291], [2.099, 6.974, 18.739], [5.999, 6.7, 23.339], [5.993, 5.449, 21.752], [5.915, 5.204, 19.646], [2.335, 2.304, 18.953], [1.185, 4.465, 15.528], [4.249, 0.158, 23.71], [8.741, 4.206, 17.626], [6.0, 8.173, 21.951], [5.95, 8.892, 18.245], [9.487, 5.45, 21.753], [7.611, 2.666, 18.468], [9.359, 0.357, 19.586], [9.499, 2.924, 21.95], [2.499, 1.451, 23.337], [0.713, 8.509, 18.188], [4.249, 5.407, 23.709], [3.641, 9.948, 12.101], [7.78, 4.153, 20.081], [4.561, 1.45, 19.403], [6.316, 2.693, 9.571], [2.836, 1.704, 15.551], [5.825, 7.097, 16.061], [4.055, 1.802, 16.794], [4.575, 7.508, 12.588], [7.701, 1.484, 20.118], [7.514, 8.156, 14.116], [2.682, 5.836, 14.256], [7.894, 4.486, 12.975], [2.216, 8.276, 13.538], [8.594, 2.954, 13.409], [3.796, 7.165, 16.669], [6.828, 0.97, 17.842], [2.869, 6.824, 12.665], [9.753, 6.773, 14.992], [9.246, 2.959, 15.005], [4.011, 2.845, 18.273], [7.894, 7.666, 16.231]]}, "structure_after_r2SCAN": {"cell_angstrom": [10.5, 10.5, 29.0], "elements": "Si O O O O O O Si O Si O O Si O Si Si O O O O O O O Si O Si Si Si O Si O O Si O Si O O O Si Si O O O O O O Si Si O O O O O O Si Si O O O O O Si Si O O O O Si O Si O Si O Hf Hf O Hf Hf Hf O O Hf Hf O O Hf Hf O Hf O O O O O O O Hf O Hf Hf O O O Hf O O O O O O Hf O O Hf O O O Hf O O O Hf O O O Hf O Hf O O O O O O O Hf Hf O Hf Hf O O O O Ag Ge Ag O O O Ag O O O Ge O O Ge Ag O Ge O", "tags": "000101010101000101100110101010011100000101101001111000110010110010111110122221212221221211212122211112212211221111111222222112211121212112212111111111111111111111", "positions_angstrom": [[4.192, 7.309, 6.356], [10.113, 2.678, 7.032], [5.676, 0.878, 5.234], [3.022, 2.866, 14.218], [7.445, 2.252, 6.739], [5.734, 4.521, 11.596], [2.158, 2.069, 6.51], [4.793, 8.863, 11.86], [2.629, 6.923, 6.128], [2.352, 9.707, 13.228], [1.363, 6.406, 8.456], [3.205, 5.05, 11.875], [7.486, 5.762, 8.69], [6.693, 7.176, 8.577], [5.198, 10.013, 6.053], [8.552, 0.273, 9.854], [8.448, 8.192, 6.489], [7.675, 4.924, 10.07], [10.096, 6.007, 12.815], [10.499, 6.681, 6.089], [5.989, 3.708, 5.366], [3.914, 3.26, 10.094], [9.913, 6.984, 10.307], [3.377, 1.341, 7.306], [9.483, 8.499, 12.385], [1.363, 6.176, 6.829], [9.957, 10.012, 12.261], [5.959, 2.256, 6.116], [6.09, 9.682, 12.602], [1.162, 3.162, 7.192], [6.44, 9.789, 7.074], [5.526, 3.434, 17.992], [0.848, 6.234, 10.046], [9.871, -0.006, 10.706], [8.837, 1.728, 7.337], [5.156, 6.067, 5.996], [8.263, 9.516, 8.892], [6.666, 4.734, 7.736], [5.213, 7.354, 9.194], [0.427, 3.392, 11.466], [4.788, 8.552, 5.45], [6.926, 1.917, 13.029], [4.688, 5.904, 9.747], [4.737, 2.256, 7.216], [7.256, 0.572, 10.792], [1.644, 3.34, 8.748], [6.424, 5.077, 6.142], [7.16, 0.439, 12.434], [8.665, 0.179, 13.028], [0.958, 3.763, 12.895], [9.459, 2.711, 11.772], [8.926, 6.031, 8.007], [8.643, 1.626, 8.944], [3.774, 10.405, 6.722], [1.986, 4.078, 14.034], [7.22, 5.173, 11.657], [4.245, 7.67, 7.953], [7.83, 5.786, 5.641], [5.189, 8.546, 10.299], [1.404, 4.589, 6.505], [1.924, 6.992, 11.001], [9.359, 6.988, 11.852], [8.938, 6.659, 6.496], [8.978, 0.225, 6.724], [0.908, 10.367, 12.811], [2.813, 1.052, 8.803], [0.498, 4.675, 10.465], [2.514, 2.412, 9.73], [1.49, 2.222, 10.944], [4.326, 4.724, 10.82], [7.663, 6.745, 11.802], [8.029, 9.513, 7.282], [7.562, 9.161, 19.71], [9.2, 1.18, 23.022], [3.952, 9.014, 21.921], [0.453, 7.575, 23.445], [5.701, 1.179, 23.022], [10.268, 3.016, 16.554], [9.2, 6.43, 23.021], [3.937, 9.305, 19.791], [2.202, 7.897, 21.628], [7.45, 9.017, 21.924], [2.201, 6.426, 23.018], [3.006, 4.336, 17.467], [0.448, 5.134, 23.388], [0.451, 3.763, 21.919], [9.187, 5.054, 19.016], [7.446, 5.136, 23.394], [2.399, 0.243, 19.332], [0.457, 9.692, 19.671], [7.452, 2.329, 23.448], [1.035, 1.576, 15.933], [5.701, 2.649, 21.633], [2.264, 9.379, 17.808], [7.452, 7.578, 23.449], [3.95, 7.575, 23.447], [7.449, 3.766, 21.922], [9.54, 7.002, 18.673], [7.664, 7.912, 17.921], [5.834, -0.089, 19.184], [4.257, 6.37, 19.252], [2.201, 2.647, 21.627], [3.949, 2.326, 23.447], [3.796, 7.927, 18.154], [7.446, -0.113, 23.397], [9.189, -0.073, 21.437], [9.206, 9.339, 17.656], [0.433, 4.772, 17.634], [0.453, 2.325, 23.446], [2.196, -0.078, 21.436], [2.084, 4.871, 19.233], [7.158, 6.153, 18.714], [3.832, 3.839, 19.816], [1.888, 5.866, 16.341], [2.933, 0.023, 14.486], [0.6, 7.363, 16.163], [0.334, 4.122, 19.906], [0.451, 9.013, 21.92], [9.2, 7.901, 21.633], [5.696, -0.074, 21.437], [0.448, -0.116, 23.39], [3.951, 3.764, 21.92], [2.198, 5.172, 21.435], [9.404, 1.666, 18.023], [1.864, 6.778, 18.452], [5.701, 6.427, 23.021], [5.695, 5.176, 21.435], [5.657, 4.988, 19.349], [2.057, 2.087, 18.637], [1.051, 4.223, 15.359], [3.951, -0.116, 23.392], [8.543, 3.978, 17.377], [5.702, 7.9, 21.633], [5.698, 8.657, 17.938], [9.188, 5.176, 21.436], [7.37, 2.438, 18.166], [9.078, 0.103, 19.291], [9.2, 2.651, 21.633], [2.201, 1.177, 23.02], [0.451, 8.29, 17.894], [3.95, 5.133, 23.391], [3.495, 9.824, 12.015], [7.503, 3.89, 19.784], [4.281, 1.224, 19.148], [6.357, 2.667, 9.699], [2.666, 1.529, 15.366], [5.59, 6.687, 15.778], [3.888, 1.712, 16.566], [4.479, 7.417, 12.534], [7.415, 1.235, 19.804], [7.272, 8.128, 14.032], [2.534, 5.649, 14.126], [7.829, 4.466, 12.949], [2.096, 8.134, 13.464], [8.46, 2.876, 13.284], [3.587, 6.985, 16.38], [6.57, 0.746, 17.529], [2.764, 6.706, 12.602], [9.379, 6.413, 14.83], [9.105, 2.779, 14.856], [3.768, 2.683, 18.08], [7.64, 7.33, 16.022]]}, "run_times": ["melt and quench of 2 cells with the learned potential PET-MAD, 64 runs (162 atoms): 2,078 to 6,622 s each on 4 vCPUs (AMD EPYC, Intel Xeon).", "r²SCAN relaxation, 127 runs (162 atoms): 109 to 910 s each on 16 vCPUs (AMD EPYC, Intel Xeon).", "HSE06 single point, 3 runs (162 atoms): 580 to 706 s each on 16 vCPUs (AMD EPYC)."]}